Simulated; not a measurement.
{"what": "Modifying a surface, as before an etch: H replaced by Br, on diamond(111), with one H on each top C atom", "coverage": "1 exchange in the cell, which is 1.1 per nm², or 1/16 for each (1×1) cell of the unreconstructed face", "series": "The coverage changes, through 1, 4, 8, 12 and 16 in the cell.", "method": "Plane-wave PAW DFT in our DFT code, with a smooth cutoff centred on 570 eV, a Γ-centred 3×3 mesh, a dipole correction, and Gaussian smearing of 0.02 eV, extrapolated to zero. Slabs and gases were relaxed in r²SCAN+rVV10. RPBE, rev-vdW-DF2 and HSE06 are single points on the r²SCAN+rVV10 structures and lattice, and of those only rev-vdW-DF2 has dispersion. The cell keeps the untreated lattice, so a modified layer can be strained. Energies have no zero-point, thermal or spin–orbit terms, and none is a barrier. Each slab's energy had a search for lower electronic states, spin-polarised ones included (a lighter one in HSE06). Each gas is the lowest of a few shapes, in each functional's own lowest spin, which needn't be the measured ground state.", "starting_surface": "C₉₆H₃₂, over 87.7 Å². The slab was cut from the bulk crystal, with 3 bilayers and an H-capped back. The lowest bilayer and its H are held.", "search": "Basin hopping with short anneals, on the learned potentials PET-MAD-XS and PET-MAD-S (1.6), which have no spin, tried 5,307 structures, with the added atoms on the surface, in its bonds and beneath it. The lowest structures with other added elements were also tried here, first on a learned potential. The surface's own atoms could move, but none was added or lost beyond the exchange, which fixes only the net composition. A structure didn't count if a molecule had come off (but for a hydride that hydrogen bonds hold), if two like added atoms had bonded, if one lay among the held atoms, or if it stood over 6 Å above the starting top. DFT calculated 1 of them and relaxed 1, with PET-MAD-S choosing the optimiser's steps. The lowest in this cell needn't be the real surface's form, nor one that it can reach.", "known_errors": "This kind's check against measurements passed for structures, and missed for energies and levels. In r²SCAN+rVV10, 25 bond lengths of adatoms on metals, Si and Ge were off by a mean 1.3% (0.03 Å), and the commonest site was right in all 30 layers, though for I on Ni(100) the lowest structure was a rebuilt one, and not the measured overlayer. It overbound H, O, Cl and I on metals by a mean 12% of the bond to the free atom (0.41 eV in 14 cases, against a mark of 8%), and by 28% in the four with a halogen. On those 14, rev-vdW-DF2 erred by 12% and RPBE by 5%. They take the lowest calculated coverage, which can be below the measured one. In r²SCAN+rVV10, eight changes of a work function, ionisation energy or electron affinity were off by a mean 38% (0.51 eV, against a mark of 25%), and 11 of 12 measured signs were right. The largest error was 87% (2.6 eV), for O on diamond, where the search found a rebuilt layer that the real surface needn't have. No binding energy was checked on a semiconductor. Against nine measured enthalpies of reactions among main-group gases, the bare electronic energies were off by a mean 2% (0.16 eV) in r²SCAN+rVV10, 8% in RPBE, 5% in rev-vdW-DF2 and 2% in HSE06. Against four of tungsten's fluorides, which also lack spin–orbit coupling, r²SCAN+rVV10 overbound by a mean 7% (0.9 eV). Removal energies haven't been checked against measurements, and aren't etch rates. They can jump by several eV between coverages, with how well the hole heals. Of about 1,600 whose remaining atoms another calculation also reached, a fifth were over 10% lower with the rest in its lowest known form. RPBE's removal energies can be far below the others'. In one test each on Si, TiN and HfO₂, relaxing the slabs in RPBE at its own volume raised them by 1, 5 and 19% (up to 0.65 eV), which closed under a fifth of that difference. A second search, twice as hard and from another seed, ended over 0.05 eV a cell above or below the first in 3 of 78 plain overlayers, and in 33 of 76 rebuilt layers. Those 33 differed by a median 3% of the mean reaction energy (0.04 eV), and four by over 10%. On the same structures and one k-point, VASP differed from our DFT code by a mean 0.7% in both 173 reaction energies (0.01 eV) and 100 removal energies (0.03 eV).", "lowest_structure_in_r²SCAN+rVV10": "The added atoms lie on the surface, and break none of its back bonds.", "reaction_energies_eV (negative is downhill)": [{"reaction": "H(surface) + HBr(g) → Br(surface) + H₂(g)", "mean_from_the_starting_surface": {"r²SCAN+rVV10": 0.53, "RPBE": 0.94, "rev-vdW-DF2": 0.48, "HSE06": 0.89}, "methods_on_its_sign": "they agree"}, {"reaction": "H(surface) + 1/2 Br₂(g) → Br(surface) + 1/2 H₂(g)", "mean_from_the_starting_surface": {"r²SCAN+rVV10": 0.01, "RPBE": 0.47, "rev-vdW-DF2": 0.04, "HSE06": 0.34}, "methods_on_its_sign": "too near zero to tell"}], "taking_off_an_atom": {"about": "The energy to take one atom of the surface into the gas, alone or with ligands from within 5 Å. PET-MAD-S ranked up to 12 unlike atoms that have enough within that reach, mostly with only their own and the nearest others, and DFT relaxed what the easiest of those left behind. That had no further search, so each value is an upper bound on its reaction's energy in this cell. A lone atom was taken from a modified site. Bonds and moves are net changes, since a like atom can drop into the hole. Only these products were tried.", "from_this_surface": [{"leaves_as": "CBr(g)", "its_unpaired_electrons_in_r²SCAN+rVV10": 1, "energy_eV": {"r²SCAN+rVV10": 10.12, "RPBE": 8.81, "rev-vdW-DF2": 10.03, "HSE06": 10.2}, "methods_on_the_sign": "they agree", "bonds_cut": {"C–C": 3}, "its_ligands": "It had 1 of its 1 ligand already. For this product no atom was tried with its neighbours' ligands, which could cost less.", "atoms_tried": 1, "largest_move_of_the_rest_Å": 0.12}], "from_the_starting_surface": [{"leaves_as": "CH(g)", "its_unpaired_electrons_in_r²SCAN+rVV10": 1, "energy_eV": {"r²SCAN+rVV10": 11.48, "RPBE": 10.68, "rev-vdW-DF2": 11.51, "HSE06": 11.79}, "methods_on_the_sign": "they agree", "bonds_cut": {"C–C": 3}, "its_ligands": "It had 1 of its 1 ligand already. For this product no atom was tried with its neighbours' ligands, which could cost less.", "atoms_tried": 1, "largest_move_of_the_rest_Å": 0.11}]}, "the_modified_layer": {"about": "All in r²SCAN+rVV10, as means over each group. For the surface's own atoms, two numbers are the values before and after the modification. Bonds are judged by distance. A back bond joins two of the starting surface's atoms, other than H and terminal groups, and counts as broken once it's 25% longer or another atom has gone into it. ICOHP (more negative for a stronger covalent bond, and not a bond energy) and the bond order ICOBI come from our DFT code's own, still provisional projection, and compare only between bonds of the same elements. Bader's charges are left out where their basins are in doubt. Löwdin's depend on the projection, and show only trends.", "added_atoms": [{"atoms": "1 Br, bonded to 1 C", "height_over_those_Å": 2.09, "Bader_charge_e": -0.27, "Löwdin_charge_e": -0.15, "Br–C": {"length_Å": 2.086, "ICOHP_eV": -4.92, "ICOBI": 0.82}}], "lowest_and_highest_added_atom_over_the_starting_top_Å": [0.97, 0.97], "mean_distance_to_the_nearest_like_added_atom_Å": {"Br": 10.06}, "the_surface's_atoms": [{"atoms": "1 C, bonded to 1 Br of the added atoms", "rise_Å": -0.01, "Bader_charge_e": [0.02, -0.02], "change_of_Löwdin_charge_e": 0.19, "back_bonds_an_atom": {"before": 3.0, "kept": 3.0}, "kept_back_bonds": {"to": "C", "length_Å": [1.532, 1.528], "ICOHP_eV": [-10.78, -11.15], "ICOBI": [0.967, 0.98]}}], "broken_back_bonds_in_the_cell": 0}, "levels_eV": {"about": "The edges are the highest filled and lowest empty levels on the mesh, from the vacuum over the top face. The whole slab's are often states of its untreated back, so the upper half's take only levels with a third or more of their weight above about the starting slab's middle, and can jump by 1 eV or more as a level crosses that share. They are a thin slab's, which may be surface states, and aren't the bulk's ionisation energy or electron affinity.", "edges": {"r²SCAN+rVV10": {"before": {"whole_slab": [-3.81, -0.7], "upper_half": [-3.81, -0.7]}, "after": {"whole_slab": [-4.37, -1.54], "upper_half": [-4.37, -1.54]}}, "HSE06": {"before": {"whole_slab": [-4.24, -0.72], "upper_half": [-4.24, -0.72]}, "after": {"whole_slab": [-4.82, -1.24], "upper_half": [-4.82, -1.14]}}}, "rise_of_the_vacuum_level_over_the_held_atoms'_potential": {"r²SCAN+rVV10": 0.57, "RPBE": 0.55, "rev-vdW-DF2": 0.51, "HSE06": 0.58}}, "other_structures": {"others_that_r²SCAN+rVV10_relaxed_to_within_0.01_to_0.2_eV_a_cell": 0}, "structure": {"about": "Relaxed in r²SCAN+rVV10, in Cartesian Å, and without its 48 deepest atoms.", "cell": [[10.062, 0.0, 0.0], [-5.031, 8.714, 0.0], [0.0, 0.0, 26.0]], "added": ["Br 0.00 2.90 9.78"], "others": ["H 6.29 0.73 8.81", "H 3.77 0.73 8.81", "H 0.00 7.26 8.81", "H 7.52 2.90 8.80", "H 1.27 5.11 8.80", "H 2.54 2.90 8.80", "H 8.79 0.70 8.80", "H -1.27 5.11 8.80", "H 1.27 0.70 8.80", "H 6.29 5.08 8.80", "H 5.03 7.26 8.80", "H 5.03 2.91 8.80", "H 3.77 5.08 8.80", "H 2.52 7.26 8.80", "H -2.52 7.26 8.80", "C 7.54 2.90 7.71", "C 1.26 5.09 7.71", "C 2.53 2.90 7.71", "C 8.80 0.72 7.71", "C -1.26 5.09 7.71", "C 1.26 0.72 7.71", "C 0.00 7.26 7.70", "C 3.77 0.73 7.70", "C 6.29 0.73 7.70", "C 3.77 5.08 7.70", "C 6.29 5.08 7.70", "C 5.03 7.26 7.70", "C 5.03 2.91 7.70", "C 2.52 7.26 7.70", "C -2.52 7.26 7.70", "C 0.00 2.90 7.69", "C 0.00 1.45 7.24", "C -1.26 3.63 7.24", "C 1.26 3.63 7.24", "C 1.26 7.99 7.21", "C 5.03 1.45 7.21", "C -1.26 7.99 7.21", "C 7.54 1.45 7.21", "C 0.00 5.81 7.21", "C 2.52 1.45 7.21", "C 5.03 5.81 7.21", "C 2.52 5.81 7.21", "C 3.78 3.63 7.21", "C 3.77 7.99 7.21", "C 6.29 3.63 7.21", "C -2.52 5.81 7.21", "C -3.77 7.99 7.21", "C 1.25 3.63 5.67", "C -1.25 3.63 5.67", "C 0.00 1.46 5.67", "C 0.00 5.81 5.67", "C 2.52 1.45 5.67", "C 7.55 1.45 5.67", "C -1.26 7.99 5.67", "C 1.26 7.99 5.67", "C 5.03 1.45 5.67", "C 2.52 5.81 5.67", "C 3.77 3.63 5.67", "C 3.77 7.99 5.67", "C 6.29 3.63 5.67", "C -2.52 5.81 5.67", "C -3.77 7.99 5.67", "C 5.03 5.81 5.67", "C 8.80 2.18 5.16", "C 1.26 2.18 5.16", "C 0.00 4.36 5.16", "C 2.52 4.36 5.16", "C 5.03 8.71 5.16", "C 7.55 4.36 5.16", "C 5.03 0.00 5.15", "C 1.26 6.54 5.15", "C 3.77 2.18 5.15", "C 2.52 8.71 5.15", "C 6.29 2.18 5.15", "C -1.26 6.54 5.15", "C -2.52 8.71 5.15", "C 5.03 4.36 5.15", "C 6.29 6.54 5.15", "C 3.77 6.54 5.15"]}, "beyond_DFT": {"method": "The RPA is exact exchange and the random-phase approximation's correlation on PBEsol's orbitals, in our DFT code, as single points without spin on the r²SCAN+rVV10 structures, and rSE adds renormalised single excitations. The slabs have one shifted k-point, or 2×2 where that needed a large correction, and 10 Å or more of vacuum, and the response a cutoff of 200 eV, with our DFT code's own corrections for the mesh and that cutoff. A 2×2 mesh moved three such energies by at most 2%, and six with large corrections by 1 to 22% (about 0.02 eV at most). 400 eV moved three on Si(100) by about 1%. These values haven't been checked against measurements.", "k_mesh": "1×1", "reaction": "H(surface) + HBr(g) → Br(surface) + H₂(g)", "mean_from_the_starting_surface_eV": {"RPA": 0.56, "RPA+rSE": 0.41}}, "run_times": ["r²SCAN+rVV10 relaxation of the starting surface in our DFT code, with other functionals' single points (128 atoms): 671 s on 16 vCPUs (AMD EPYC 9755).", "r²SCAN+rVV10 relaxations of a gas in our DFT code, with other functionals' single points, 5 runs (2 atoms): 29 to 1,543 s each on 8 vCPUs (AMD EPYC, AMD EPYC 9755).", "relaxations with the treatment undone, on the learned potential PET-MAD-S (1.6): 176 s on 16 vCPUs (AMD EPYC 9755).", "r²SCAN+rVV10 relaxations of the surfaces that products leave behind, in our DFT code, with other functionals' single points, 2 runs (126 atoms): 3,066 to 3,069 s each on 16 vCPUs (Intel Xeon 6975P-C).", "HSE06 single points in our DFT code, from r²SCAN+rVV10's states, 2 runs (128 atoms): 52 to 67 s each on one H100.", "basin hopping on the learned potentials PET-MAD-XS and PET-MAD-S (1.6), 2 runs (128 atoms): 1,295 to 1,840 s each on 16 vCPUs (AMD EPYC).", "r²SCAN+rVV10 relaxations of a coverage's candidates in our DFT code, with other functionals' single points (128 atoms): 599 s on 16 vCPUs (AMD EPYC 9755).", "relaxations with a learned potential, and not DFT (128 atoms): 1 s on one shared H100.", "the RPA on PBEsol's orbitals, in our DFT code, 3 runs (2 to 128 atoms): 11 to 26 s each on one H100.", "the RPA on PBEsol's orbitals, in our DFT code (2 atoms): 13 s on one H200."]}